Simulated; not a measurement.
{"formula": "ZnTe", "crystal": "ZnTe", "space_group": "F-43m", "property": "how much a point defect lowers the lattice thermal conductivity", "of": {"defect": "Si on Te's site", "site": "4c (0.25, 0.25, 0.25)", "charge": -2, "unpaired_electrons": 0, "guest's_distance_from_that_site_in_r²SCAN_Å": 0.0, "masses_amu": {"Si": 28.1, "Te": 127.6}, "1e20_per_cm3_as_percent_of_the_atoms": 0.29}, "series": ["Defects on Te's site in ZnTe, at a charge of −2, as scatterers of heat", "Si on Te's site in ZnTe, at each charge, as a scatterer of heat", "Si on Te's site in different crystals, at a charge of −2, as a scatterer of heat"], "method": {"programs": "VASP 6.6.1 for the forces, phono3py 4.13 for three-phonon scattering and the Boltzmann equation, FourPhonon 1.3 for four-phonon scattering, and our own scripts for the sum over the three lowest branches, isotope scattering (by Tamura's formula), relaxations, force constants and T-matrix", "steps": ["The defect's spin and starting structure were taken from a separate search of ours in VASP, among several structures. By that search's energies in r²SCAN+rVV10, set against HSE06's band edges, this is its stable charge for Fermi levels from 1.14 to 2.32 eV above the valence-band top, in a gap of 2.32 eV.", "It was relaxed in r²SCAN in supercells of 64 and 216 sites, and from r²SCAN's structure in HSE06 and in PBEsol in 64, each at that method's own lattice constants, in a uniform background charge. Since one k-point can distort a defect in the small supercell, r²SCAN relaxed it there with 4 symmetric ones, and the force that one alone then leaves was taken out of the other two methods' relaxations. Its distances and stretching constants are given for the large supercell in r²SCAN, and for the small one in the other two.", "In each of those, force constants were calculated for the guest and its first neighbours, and for any far-moved or spin-bearing atoms and their neighbours, by moves of ±0.02 Å, with symmetry used for equivalent atoms. In r²SCAN's small supercell that was done for the nearest 17 atoms, out to about the second neighbours, and every method takes the outer ones' part from there. HSE06 and PBEsol take the change from the small supercell to the large one from r²SCAN. Further out, to about 12 Å, the change in the force constants comes from the defect's strain and the pure crystal's third-order constants.", "Each phonon's rate of scattering is the T-matrix's, which holds to all orders for one defect in an endless crystal (after Mingo and others, 2010). It's averaged over the defect's orientations, multiplied by the concentration, and added to the phonon's other rates. A rate that is given for a frequency is a weighted mean over the phonons within about 12% of it, each scaled to it as the fourth power (or within about 20% and as the square, for the pure crystal's). So near a sharp resonance it can be far from the rate at that very frequency. Mass and bonds interfere, so their separate parts don't add up to the whole. A resonance here is a frequency at which one scattering channel's phase shift rises through an odd multiple of π/2, where that channel scatters as strongly as it can. It may be sharp or very broad, and is counted only if the shift goes on by at least 0.1π before it falls back. The shifts are found with the crystal's spectrum smoothed over about 0.2% of its highest frequency, so a resonance that needs a sharper feature of that spectrum, such as a flat band's edge, isn't counted. In 200 tests on coarser grids of frequencies and wavevectors, 96% gave the same result within 3%. In the others the lowest resonance moved by up to 60%, or was found on only one grid.", "The pure crystal was relaxed in each method, at 0 K and with no thermal expansion. HSE06's was relaxed in r²SCAN with the hybrid's change in the forces and stress added, as found in a supercell of 64 atoms.", "Its harmonic force constants come from moving each atom by ±0.02 Å, in r²SCAN in a supercell of 216 atoms. HSE06's and PBEsol's are those, plus the method's own difference from r²SCAN in 64 atoms. Each supercell has one k-point, away from Γ, and a cutoff of 420 eV. The dipoles' long-range part has VASP's Born charges in PBEsol, and the electronic permittivity in r²SCAN from our DFT code. It's multiplied by 1.06 in HSE06 and 0.84 in PBEsol, as fitted to their distant force constants.", "Its third- and fourth-order constants were fitted to the forces in small, randomly shaken supercells, in r²SCAN and in PBEsol. HSE06 has no fit of its own. It takes r²SCAN's, with the third order multiplied by 0.99, the ratio of the two methods' cubic forces in one shaken supercell.", "The conductivity is the lattice's alone, with three-phonon, four-phonon and natural isotope scattering, and is a mean over directions unless one is named. Relaxation times were summed over a mesh of 29,791 wavevectors, except in the three lowest branches, which our own script summed over 6,000 distinct ones that crowd towards Γ. There the three- and four-phonon rates are interpolated, with the three-phonon ones near Γ calculated on meshes two and four times as fine. For longer waves than were calculated, both are taken to fall as the square of the frequency. What the full solution of the Boltzmann equation adds to the relaxation times' result was taken from a mesh of 9,261 wavevectors, and the tunnelling between branches was added."], "known_error": "This method missed our pass mark against measurements at 300 K. For 11 impurities that give few free carriers, r²SCAN's added thermal resistivity is typically off by a factor of 1.6, either way, where the mark was 1.5. The worst three are off by 2.5 to 3, and the conductivity itself typically by 22%. Of 21 pairs of their samples that differ clearly, 15 are in the right order. A twelfth impurity gave no result. It's much worse for dopants that give free carriers. For five in Si, 3C-SiC and GaN, the measured added resistivity is typically four times r²SCAN's, and can be far more, probably because the carriers' own scattering is left out. So these values aren't those of a crystal with that many free carriers. The change in the force constants is cut off beyond the nearest atoms, in every method alike. Against r²SCAN's own forces for a frozen sound wave, on ten dopants, that put the bonds' part of the scattering off by about 10% in the middle of the acoustic band, and by a typical factor of 1.5 (2.7 at worst) at the lowest frequencies tested, either way. Against published calculations of 12 defects, r²SCAN's added resistivity is within 40% for nine. For three shallow dopants it's about two to four times smaller than theirs, which we haven't explained."}, "results": {"r²SCAN": {"mean_conductivity_at_300_K_without_free_carriers_W_per_m_K": {"pure": 18.3, "1e17 per cm³": 18.2, "1e18 per cm³": 18.2, "1e19 per cm³": 17.6, "1e20 per cm³": 14.1, "1e21 per cm³": 6.74}, "defects_per_cm3_that_lower_it_by": {"a tenth": 3.2e+19, "half": 4.7e+20}, "with_1e20_defects_per_cm3": {"fall_at_300_K_percent": 23, "added_thermal_resistivity_at_300_K_m_K_per_kW": 16, "conductivity_at_300_K_with_part_of_the_scattering_W_per_m_K": {"the change of mass alone": 15.4, "the change of the bonds alone": 15.4}, "other_conductivities_W_per_m_K": {"at 200 K": {"pure": 29.7, "with_defects": 20.4}, "at 400 K": {"pure": 12.8, "with_defects": 10.5}, "at 600 K": {"pure": 7.64, "with_defects": 6.76}, "with boundaries that limit free paths to 20 nm, at 300 K": {"pure": 3.06, "with_defects": 2.54}, "with boundaries that limit free paths to 100 nm, at 300 K": {"pure": 6.65, "with_defects": 5.08}, "with boundaries that limit free paths to 1000 nm, at 300 K": {"pure": 13.0, "with_defects": 9.89}}, "below_which_half_of_the_heat_is_carried_by_relaxation_times_at_300_K": {"frequency_THz": {"pure": 1.0}, "free_path_nm": {"pure": 380}}, "mean_scattering_rates_of_phonons_at_300_K_per_ns": {"0.5 THz": {"by_the_defects": 0.068, "by_their_mass_alone": 0.05, "by_their_bonds_alone": 0.02, "in_the_pure_crystal": 3.7}, "1 THz": {"by_the_defects": 1.3, "by_their_mass_alone": 0.92, "by_their_bonds_alone": 1.1, "in_the_pure_crystal": 6.8}, "1.5 THz": {"by_the_defects": 34, "by_their_mass_alone": 7.1, "by_their_bonds_alone": 34, "in_the_pure_crystal": 49}, "2 THz": {"by_the_defects": 50, "by_their_mass_alone": 26, "by_their_bonds_alone": 24, "in_the_pure_crystal": 67}}}, "lowest_resonance": "none up to 2.9 THz, below which over 90% of the pure crystal's heat is carried", "the_guest's_neighbours": [{"to": "4 Zn", "distance_Å": 2.32, "stretching_constant_eV_per_Å2": 7.4}], "Te's_neighbours_in_the_pure_crystal": [{"to": "4 Zn", "distance_Å": 2.65, "stretching_constant_eV_per_Å2": 3.4}], "principal_stiffnesses_against_moving_that_atom_alone_eV_per_Å2": {"Si": [11.8, 11.8, 11.8], "Te in the pure crystal": [7.6, 7.6, 7.6]}}, "HSE06": {"mean_conductivity_at_300_K_without_free_carriers_W_per_m_K": {"pure": 17.5, "1e17 per cm³": 17.5, "1e18 per cm³": 17.4, "1e19 per cm³": 16.8, "1e20 per cm³": 13.4, "1e21 per cm³": 6.35}, "defects_per_cm3_that_lower_it_by": {"a tenth": 3.1e+19, "half": 4.5e+20}, "with_1e20_defects_per_cm3": {"fall_at_300_K_percent": 23, "added_thermal_resistivity_at_300_K_m_K_per_kW": 18, "conductivity_at_300_K_with_part_of_the_scattering_W_per_m_K": {"the change of mass alone": 14.8, "the change of the bonds alone": 14.3}, "other_conductivities_W_per_m_K": {"at 200 K": {"pure": 28.4, "with_defects": 19.4}, "at 400 K": {"pure": 12.2, "with_defects": 10.0}, "at 600 K": {"pure": 7.27, "with_defects": 6.43}, "with boundaries that limit free paths to 20 nm, at 300 K": {"pure": 2.95, "with_defects": 2.44}, "with boundaries that limit free paths to 100 nm, at 300 K": {"pure": 6.41, "with_defects": 4.87}, "with boundaries that limit free paths to 1000 nm, at 300 K": {"pure": 12.5, "with_defects": 9.51}}, "below_which_half_of_the_heat_is_carried_by_relaxation_times_at_300_K": {"frequency_THz": {"pure": 1.0}, "free_path_nm": {"pure": 390}}, "mean_scattering_rates_of_phonons_at_300_K_per_ns": {"0.5 THz": {"by_the_defects": 0.074, "by_their_mass_alone": 0.052, "in_the_pure_crystal": 3.7}, "1 THz": {"by_the_defects": 1.4, "by_their_mass_alone": 0.94, "by_their_bonds_alone": 1.5, "in_the_pure_crystal": 6.9}, "1.5 THz": {"by_the_defects": 43, "by_their_mass_alone": 7.2, "in_the_pure_crystal": 51}, "2 THz": {"by_the_defects": 49, "by_their_mass_alone": 27, "by_their_bonds_alone": 30, "in_the_pure_crystal": 69}}}, "lowest_resonance": "none up to 2.8 THz, below which over 90% of the pure crystal's heat is carried", "the_guest's_neighbours": [{"to": "4 Zn", "distance_Å": 2.34, "stretching_constant_eV_per_Å2": 7.2}], "Te's_neighbours_in_the_pure_crystal": [{"to": "4 Zn", "distance_Å": 2.66, "stretching_constant_eV_per_Å2": 3.4}], "principal_stiffnesses_against_moving_that_atom_alone_eV_per_Å2": {"Si": [11.3, 11.5, 11.5], "Te in the pure crystal": [7.5, 7.5, 7.5]}}, "PBEsol": {"mean_conductivity_at_300_K_without_free_carriers_W_per_m_K": {"pure": 21.6, "1e17 per cm³": 21.6, "1e18 per cm³": 21.5, "1e19 per cm³": 20.8, "1e20 per cm³": 15.9, "1e21 per cm³": 6.88}, "defects_per_cm3_that_lower_it_by": {"a tenth": 2.8e+19, "half": 3.5e+20}, "with_1e20_defects_per_cm3": {"fall_at_300_K_percent": 26, "added_thermal_resistivity_at_300_K_m_K_per_kW": 16, "conductivity_at_300_K_with_part_of_the_scattering_W_per_m_K": {"the change of mass alone": 17.9, "the change of the bonds alone": 17.3}, "other_conductivities_W_per_m_K": {"at 200 K": {"pure": 36.4, "with_defects": 23.1}, "at 400 K": {"pure": 14.7, "with_defects": 11.8}, "at 600 K": {"pure": 8.43, "with_defects": 7.41}, "with boundaries that limit free paths to 20 nm, at 300 K": {"pure": 2.9, "with_defects": 2.45}, "with boundaries that limit free paths to 100 nm, at 300 K": {"pure": 6.35, "with_defects": 4.96}, "with boundaries that limit free paths to 1000 nm, at 300 K": {"pure": 13.5, "with_defects": 10.3}}, "below_which_half_of_the_heat_is_carried_by_relaxation_times_at_300_K": {"frequency_THz": {"pure": 0.91}, "free_path_nm": {"pure": 560}}, "mean_scattering_rates_of_phonons_at_300_K_per_ns": {"0.5 THz": {"by_the_defects": 0.081, "by_their_mass_alone": 0.056, "in_the_pure_crystal": 3.5}, "1 THz": {"by_the_defects": 2.1, "by_their_mass_alone": 1.1, "in_the_pure_crystal": 6.1}, "1.5 THz": {"by_the_defects": 47, "by_their_mass_alone": 8.3, "by_their_bonds_alone": 48, "in_the_pure_crystal": 62}, "2 THz": {"by_the_defects": 38, "by_their_mass_alone": 26, "by_their_bonds_alone": 32, "in_the_pure_crystal": 83}}}, "lowest_resonance": "none up to 2.5 THz, below which over 90% of the pure crystal's heat is carried", "the_guest's_neighbours": [{"to": "4 Zn", "distance_Å": 2.32, "stretching_constant_eV_per_Å2": 7.3}], "Te's_neighbours_in_the_pure_crystal": [{"to": "4 Zn", "distance_Å": 2.63, "stretching_constant_eV_per_Å2": 3.7}], "principal_stiffnesses_against_moving_that_atom_alone_eV_per_Å2": {"Si": [11.3, 11.4, 11.4], "Te in the pure crystal": [7.6, 7.6, 7.6]}}}, "structure": {"host": {"cell_in_Å": {"r²SCAN": {"a": 6.114}, "HSE06": {"a": 6.138}, "PBEsol": {"a": 6.071}}, "sites_in_r²SCAN": [["Zn", "4a", 0.0, 0.0, 0.0], ["Te", "4c", 0.25, 0.25, 0.25]], "starting_structure": "a measured one from the Crystallography Open Database"}, "the_guest's_place_in_r²SCAN_as_fractions_of_the_cell": [0.25, 0.25, 0.25], "nearby_atoms_in_r²SCAN_in_Å_from_the_guest_with_x_along_a_and_y_in_the_plane_of_a_and_b": [["Si", 0.0, 0.0, 0.0], ["Zn", -1.34, -1.34, -1.34], ["Zn", 1.34, 1.34, -1.34], ["Zn", 1.34, -1.34, 1.34], ["Zn", -1.34, 1.34, 1.34], ["Te", 3.04, 3.04, -0.02], ["Te", -3.04, -3.04, -0.02], ["Te", -3.04, -0.02, -3.04], ["Te", 0.02, 3.04, -3.04], ["Te", 3.04, -0.02, 3.04], ["Te", 0.02, -3.04, 3.04], ["Te", 3.04, -3.04, 0.02], ["Te", -0.02, -3.04, -3.04], ["Te", 3.04, 0.02, -3.04], ["Te", -3.04, 3.04, 0.02], ["Te", -3.04, 0.02, 3.04], ["Te", -0.02, 3.04, 3.04]]}, "notes": {"on all the methods": ["These values are for this defect alone, spread at random, with no clusters or precipitates. The higher concentrations may be far more than the crystal can dissolve.", "A charged defect comes with free carriers or with other defects that balance its charge, and their own scattering is left out, as is any heat that carriers conduct. For a shallow dopant, the free carriers can scatter more than the dopant does.", "The charge's pull on the ions is included only within the supercell. In 16 tests in r²SCAN, carrying it on to 11 Å by Coulomb's law typically raised the added resistivity by about 10% (from −4 to +21%), so it's probably a little low here, unless other charges screen that pull. The rates at the lowest frequencies typically rose by half, and at most nearly threefold, while some others fell. In 56 more tests it moved the lowest resonance by over 10% in about a tenth, and at most by a factor of two.", "In r²SCAN the defect has less symmetry in the small supercell than in the large one. So where HSE06 and PBEsol split neighbours or stiffnesses that are alike in r²SCAN, that's probably their small supercell's doing.", "Spin–orbit coupling is left out.", "In r²SCAN, the added resistivity at 1e20 per cm³ changes by 0.78% without the finest mesh of wavevectors, by relaxation times, and by 18% if the second neighbours' own force constants come from the strain alone. So the change in the bonds reaches far, and some of it probably lies beyond the atoms that were moved.", "The pure crystal's own force constants and scattering rates were calculated once beforehand, in 942 core-hours, which the runs below leave out.", "VASP prints its BRMIX warning once in a charged cell's first, rough run, since that starts from neutral atoms' density. That one is harmless."], "on r²SCAN": ["Left free, it lost some of the symmetry of r²SCAN's structure in the small supercell, but gained under 1 meV by that. The single k-point lacks that symmetry too and is the likely cause, so it was relaxed again with the symmetry held, and that is the structure used."]}, "run_times": ["r²SCAN relaxation in VASP, 6 runs (64 to 216 atoms): 1,531 to 8,197 s each on 32 vCPUs (AMD EPYC, Intel Xeon).", "r²SCAN relaxation in VASP (64 atoms): 194 s on 16 vCPUs (AMD EPYC).", "r²SCAN force constants in VASP, 4 runs (64 atoms): 1,127 to 1,605 s each on 16 vCPUs (AMD EPYC, Intel Xeon).", "the change in the force constants, and the supercell's stability, 8 runs: 2 s each on 4 vCPUs (AMD EPYC, Intel Xeon).", "r²SCAN force constants in VASP, 2 runs (216 atoms): 8,204 to 13,482 s each on 32 vCPUs (AMD EPYC, Intel Xeon).", "the T-matrix, and the Boltzmann equation in phono3py, 3 runs: 284 to 344 s each on 16 vCPUs (AMD EPYC, Intel Xeon).", "the scattering's phase shifts, for any resonances, 3 runs: 63 to 116 s each on 16 vCPUs (AMD EPYC).", "HSE06 relaxation in VASP (64 atoms): 1,093 s on 32 vCPUs (AMD EPYC).", "HSE06 force constants in VASP, 2 runs (64 atoms): 1,394 to 1,995 s each on 32 vCPUs (AMD EPYC, Intel Xeon).", "PBEsol relaxation in VASP (64 atoms): 178 s on 16 vCPUs (AMD EPYC).", "PBEsol force constants in VASP (64 atoms): 639 s on 16 vCPUs (Intel Xeon)."]}